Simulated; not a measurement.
{"formula": "Ca2ZnGe2O7", "space_group": "P-42_1m", "property": "lattice thermal conductivity", "of": {"temperature_K": 300}, "method": {"name": "harmonic phonons by finite displacements in r²SCAN", "program": "Our DFT code for the forces and phonopy 4.13 for the interpolation, with our own scripts for the force constants and sums", "known_error": "In our tests of r²SCAN, 11 of 136 crystals with a measured structure had an imaginary mode, and in 7 crystals whose lowest mode was at 20i to 73i cm⁻¹, VASP's lay within 9 cm⁻¹ of it."}, "notes": ["The remaining notes are on the crystal's structure and ground state.", "The gap in r²SCAN is typically 20 to 30% too narrow, by our tests."], "caution": "Some of these results are doubtful; see the notes after them.", "values": {"conductivity_W_per_m_K": null}, "structure": {"cell": {"a": 7.959, "c": 5.155}, "sites": [["Ca", "4e", 0.1661, 0.6661, 0.4917], ["Zn", "2a", 0, 0, 0], ["Ge", "4e", 0.3549, 0.8549, 0.0568], ["O", "2c", 0, 0.5, 0.7985], ["O", "4e", 0.3604, 0.8604, 0.7234], ["O", "8f", 0.0864, 0.1732, 0.7747]], "relaxed_in": "r²SCAN", "starting_structure": "a measured one from the Crystallography Open Database"}, "ground_state": {"method": "r²SCAN", "program": "our DFT code", "energy_above_hull_meV_per_atom": 29, "magnetic_order": "none"}, "notes_on_the_results": {"notes": ["No conductivity was calculated, since the Boltzmann equation needs every phonon to be real.", "There are imaginary modes at 6 of the 6 wavevectors that were calculated. The lowest calculated mode is 76i cm⁻¹ at X. It has 61% of its kinetic energy on O and 31% on Ca, and moves the atoms mostly perpendicular to c. O moves furthest. So the crystal would distort at 0 K, unless zero-point motion prevents it. Heat can make such a structure stable, which harmonic phonons can't show."]}, "run_times": {"this_property": ["Our DFT code, r²SCAN single point, 23 runs (24 atoms, 32 k-points): 22 to 32 s each on 4 vCPUs (AMD EPYC), summing to 11 min.", "Our DFT code, r²SCAN single point, 70 runs (48 atoms, 16 k-points): 16 to 62 s each on 16 vCPUs, summing to 24 min.", "Our DFT code, r²SCAN DFPT permittivity and Born charges with their ground state (24 atoms, 24 k-points, further k-points of its own for the field's response): 24 s on 16 vCPUs (AMD EPYC).", "phonopy, phonon spectrum and thermal properties from given force constants (24 atoms): 5 s on 4 vCPUs (AMD EPYC).", "phonopy, phonon density of states from given force constants (24 atoms): 3 s on 4 vCPUs (AMD EPYC).", "Together these used 7.3 vCPU-hours."]}}